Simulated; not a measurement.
{"formula": "Ca3Pd4P4", "space_group": "Pmmm", "property": "electric field gradients and quadrupole couplings", "method": {"name": "r²SCAN", "program": "dft", "known_error": "In our tests on 74 crystals, 83 quadrupole couplings of various elements lay typically 10% from the measured ones, and within 25% four times in five, though small ones can be far off."}, "notes": ["The gradients are for atoms at rest. Vzz is the tensor's principal value of largest size. A coupling is the size of eQVzz/h, for the isotope's tabulated quadrupole moment Q (Stone, IAEA, INDC(NDS)-0833, 2021). A site's number counts its element's sites in the structure's order."], "caution": "Some of these results are doubtful; see the notes after them.", "structure": {"cell": {"a": 4.056, "b": 4.092, "c": 12.094}, "sites": [["Ca", "1a", 0, 0, 0], ["Ca", "2r", 0, 0.5, 0.296], ["Pd", "1c", 0, 0, 0.5], ["Pd", "1h", 0.5, 0.5, 0.5], ["Pd", "2s", 0.5, 0, 0.188], ["P", "2s", 0.5, 0, 0.3819], ["P", "2t", 0.5, 0.5, 0.0929]], "relaxed_in": "r²SCAN", "starting_structure": "a calculated one from the Open Quantum Materials Database"}, "values": {"sites": {"Ca1": {"Vzz_1e21_V_per_m2": 1.62, "asymmetry": 0.04, "Vzz_axis": "along b", "isotope": "43Ca", "quadrupole_coupling_size_MHz": 1.6, "highest_NQR_line_MHz": 0.343}, "Ca2": {"Vzz_1e21_V_per_m2": -0.14, "asymmetry": 0.7, "Vzz_axis": "along a", "isotope": "43Ca", "quadrupole_coupling_size_MHz": 0.14, "highest_NQR_line_MHz": 0.028}, "Pd1": {"Vzz_1e21_V_per_m2": null}, "Pd2": {"Vzz_1e21_V_per_m2": null}, "Pd3": {"Vzz_1e21_V_per_m2": null}, "P1": {"Vzz_1e21_V_per_m2": 1.11, "asymmetry": 0.97}, "P2": {"Vzz_1e21_V_per_m2": 6.78, "asymmetry": 0.06}}}, "ground_state": {"method": "r²SCAN", "program": "dft", "energy_above_hull_meV_per_atom": 0, "magnetic_order": "none"}, "notes_on_the_results": {"notes": ["In 10²¹ V/m², Vzz comes out as +5.43 (asymmetry 0.36) at Pd1, +5.79 (asymmetry 0.42) at Pd2 and +16.1 (asymmetry 0.22) at Pd3. That isn't given as a value, since it's what is left of large parts that cancel, on which our codes have disagreed.", "At Ca2, a coarser mesh of k-points changes the gradient by 12%.", "At P1 and P2, a coarser mesh of k-points may change the gradient by up to a quarter, or by 0.04 × 10²¹ V/m² where it is small.", "Where the asymmetry is near 1, Vzz's sign and axis say little."]}, "run_times": {"this_property": ["r²SCAN single point with electric field gradients (11 atoms, 968 k-points): 13 s on 16 vCPUs (AMD EPYC).", "r²SCAN single point with electric field gradients (11 atoms, 432 k-points): 26 s on 4 vCPUs (AMD EPYC).", "Together these used 5.2 vCPU-minutes."]}}